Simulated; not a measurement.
{"series": "Core levels after adsorption of Co(CO)3(NO) on Ru(0001)", "what_changes": "how the surface is ended", "about": "These values are gathered from the members' own records, and the series may have further members that aren't given here. A pair of members is compared in the methods that have both. The methods disagree on it if two put it in opposite orders, each by more than any stated margin, and it's otherwise too close to tell if one is within that margin. Signs are counted likewise. A percentage is null where the mean size is within the margin. Agreement between methods doesn't show that they're right.", "quantities": [{"quantity": "Co 2p3/2 binding energy from the Fermi level, in eV", "methods_and_checks": ["Plane-wave PAW DFT in VASP 6.6.1, as the difference of total energies with and without a core hole, corrected on a surface for the hole's periodic images. Each functional takes the same structure, which r²SCAN+rVV10 in our DFT code relaxed, mostly from a learned potential's proposal. Each element's binding energies are tied to one measured line, so the functionals' agreement on their size shows little, and it's their changes between members that test them. The runs have a frozen core, and on our test molecules r²SCAN's 2p shifts of Al, Si, P and S were on average 6 to 7% larger than all-electron PySCF's, by up to 0.6 eV, and some metals' were off by as large a share or more. A small shift whose initial- and final-state parts nearly cancel can be off by a larger one. A member with unlike atoms of an element gives the sort that its note names. Unless the quantity names an element, that atom can be of another element from one member to the next, as the one that binds comes first. Outside metals each face has its own zero, its vacuum level, so a change of binding energy between faces includes that of their potentials, and spectra wouldn't show it as it stands. Members can differ in their site and coverage, and their own records have the known errors."], "members": [{"member": "bare Ru(0001)", "note": "2p3/2 of Co in Co(CO)3(NO), bonded to 3 C and N, and to 2 Ru of the surface; its own record has a doubt; its sort is unchecked against measurements", "r²SCAN": 779.16, "RPBE": 779.21, "PBEsol": 779.22}, {"member": "Ru(0001), with a quarter layer of O in hcp hollows (2×2)", "note": "2p3/2 of Co in Co(CO)3(NO), bonded to N and 3 C, and to 3 Ru of the surface; its sort is unchecked against measurements", "r²SCAN": 779.85, "RPBE": 779.86, "PBEsol": 779.87}], "agreement": {"margin": 0.1, "all methods": {"on_each_member's_sign": {"agree": 2, "disagree": 0}, "on_each_pair's_order": {"agree": 1, "disagree": 0}}, "RPBE against r²SCAN": {"on_each_member's_sign": {"agree": 2, "disagree": 0}, "on_each_pair's_order": {"agree": 1, "disagree": 0}, "mean_difference": 0.03, "mean_absolute_difference_as_percent_of_the_mean_size": 0.0, "mean_absolute_difference_in_changes_between_members_as_percent_of_their_mean_size": 5.8}, "PBEsol against r²SCAN": {"on_each_member's_sign": {"agree": 2, "disagree": 0}, "on_each_pair's_order": {"agree": 1, "disagree": 0}, "mean_difference": 0.04, "mean_absolute_difference_as_percent_of_the_mean_size": 0.0, "mean_absolute_difference_in_changes_between_members_as_percent_of_their_mean_size": 5.8}}}, {"quantity": "shift from free Co(CO)3(NO)'s Co bonded to N and 3 C, in eV", "methods_and_checks": ["Plane-wave PAW DFT in VASP 6.6.1, as the difference of total energies with and without a core hole, corrected on a surface for the hole's periodic images. Each functional takes the same structure, which r²SCAN+rVV10 in our DFT code relaxed, mostly from a learned potential's proposal. Each element's binding energies are tied to one measured line, so the functionals' agreement on their size shows little, and it's their changes between members that test them. The runs have a frozen core, and on our test molecules r²SCAN's 2p shifts of Al, Si, P and S were on average 6 to 7% larger than all-electron PySCF's, by up to 0.6 eV, and some metals' were off by as large a share or more. A small shift whose initial- and final-state parts nearly cancel can be off by a larger one. A member with unlike atoms of an element gives the sort that its note names. Unless the quantity names an element, that atom can be of another element from one member to the next, as the one that binds comes first. Outside metals each face has its own zero, its vacuum level, so a change of binding energy between faces includes that of their potentials, and spectra wouldn't show it as it stands. Members can differ in their site and coverage, and their own records have the known errors."], "members": [{"member": "bare Ru(0001)", "note": "2p3/2 of Co in Co(CO)3(NO), bonded to 3 C and N, and to 2 Ru of the surface; counted from free Co(CO)3(NO)'s Co bonded to N and 3 C; its own record has a doubt; its sort is unchecked against measurements", "r²SCAN": -3.55, "RPBE": -3.5, "PBEsol": -3.29}, {"member": "Ru(0001), with a quarter layer of O in hcp hollows (2×2)", "note": "2p3/2 of Co in Co(CO)3(NO), bonded to N and 3 C, and to 3 Ru of the surface; counted from free Co(CO)3(NO)'s Co bonded to N and 3 C; its sort is unchecked against measurements", "r²SCAN": -2.71, "RPBE": -2.69, "PBEsol": -2.52}], "agreement": {"margin": 0.1, "all methods": {"on_each_member's_sign": {"agree": 2, "disagree": 0}, "on_each_pair's_order": {"agree": 1, "disagree": 0}}, "RPBE against r²SCAN": {"on_each_member's_sign": {"agree": 2, "disagree": 0}, "on_each_pair's_order": {"agree": 1, "disagree": 0}, "mean_difference": 0.035, "mean_absolute_difference_as_percent_of_the_mean_size": 1.1, "mean_absolute_difference_in_changes_between_members_as_percent_of_their_mean_size": 3.6}, "PBEsol against r²SCAN": {"on_each_member's_sign": {"agree": 2, "disagree": 0}, "on_each_pair's_order": {"agree": 1, "disagree": 0}, "mean_difference": 0.225, "mean_absolute_difference_as_percent_of_the_mean_size": 7.2, "mean_absolute_difference_in_changes_between_members_as_percent_of_their_mean_size": 8.3}}}, {"quantity": "O 1s binding energy from the Fermi level, in eV", "methods_and_checks": ["Plane-wave PAW DFT in VASP 6.6.1, as the difference of total energies with and without a core hole, corrected on a surface for the hole's periodic images. Each functional takes the same structure, which r²SCAN+rVV10 in our DFT code relaxed, mostly from a learned potential's proposal. Each element's binding energies are tied to one measured line, so the functionals' agreement on their size shows little, and it's their changes between members that test them. The runs have a frozen core, and on our test molecules r²SCAN's 2p shifts of Al, Si, P and S were on average 6 to 7% larger than all-electron PySCF's, by up to 0.6 eV, and some metals' were off by as large a share or more. A small shift whose initial- and final-state parts nearly cancel can be off by a larger one. A member with unlike atoms of an element gives the sort that its note names. Unless the quantity names an element, that atom can be of another element from one member to the next, as the one that binds comes first. Outside metals each face has its own zero, its vacuum level, so a change of binding energy between faces includes that of their potentials, and spectra wouldn't show it as it stands. Members can differ in their site and coverage, and their own records have the known errors."], "members": [{"member": "bare Ru(0001)", "note": "1s of O in Co(CO)3(NO), bonded to N, and to Ru of the surface; its own record has a doubt; its sort is unchecked against measurements", "r²SCAN": 530.56, "RPBE": 530.65, "PBEsol": 530.81}, {"member": "Ru(0001), with a quarter layer of O in hcp hollows (2×2)", "note": "1s of O in Co(CO)3(NO), bonded to C, and to Ru of the surface; its sort is unchecked against measurements", "r²SCAN": 530.97, "RPBE": 530.99, "PBEsol": 531.13}]}, {"quantity": "shift from free Co(CO)3(NO)'s O bonded to N, in eV", "methods_and_checks": ["Plane-wave PAW DFT in VASP 6.6.1, as the difference of total energies with and without a core hole, corrected on a surface for the hole's periodic images. Each functional takes the same structure, which r²SCAN+rVV10 in our DFT code relaxed, mostly from a learned potential's proposal. Each element's binding energies are tied to one measured line, so the functionals' agreement on their size shows little, and it's their changes between members that test them. The runs have a frozen core, and on our test molecules r²SCAN's 2p shifts of Al, Si, P and S were on average 6 to 7% larger than all-electron PySCF's, by up to 0.6 eV, and some metals' were off by as large a share or more. A small shift whose initial- and final-state parts nearly cancel can be off by a larger one. A member with unlike atoms of an element gives the sort that its note names. Unless the quantity names an element, that atom can be of another element from one member to the next, as the one that binds comes first. Outside metals each face has its own zero, its vacuum level, so a change of binding energy between faces includes that of their potentials, and spectra wouldn't show it as it stands. Members can differ in their site and coverage, and their own records have the known errors."], "members": [{"member": "bare Ru(0001)", "note": "1s of O in Co(CO)3(NO), bonded to N, and to Ru of the surface; counted from free Co(CO)3(NO)'s O bonded to N; its own record has a doubt; its sort is unchecked against measurements", "r²SCAN": -4.65, "RPBE": -4.61, "PBEsol": -4.41}, {"member": "Ru(0001), with a quarter layer of O in hcp hollows (2×2)", "note": "1s of O in Co(CO)3(NO), bonded to N; counted from free Co(CO)3(NO)'s O bonded to N; its sort is unchecked against measurements", "r²SCAN": -2.46, "RPBE": -2.51, "PBEsol": -2.37}], "agreement": {"margin": 0.1, "all methods": {"on_each_member's_sign": {"agree": 2, "disagree": 0}, "on_each_pair's_order": {"agree": 1, "disagree": 0}}, "RPBE against r²SCAN": {"on_each_member's_sign": {"agree": 2, "disagree": 0}, "on_each_pair's_order": {"agree": 1, "disagree": 0}, "mean_difference": -0.005, "mean_absolute_difference_as_percent_of_the_mean_size": 1.3, "mean_absolute_difference_in_changes_between_members_as_percent_of_their_mean_size": 4.1}, "PBEsol against r²SCAN": {"on_each_member's_sign": {"agree": 2, "disagree": 0}, "on_each_pair's_order": {"agree": 1, "disagree": 0}, "mean_difference": 0.165, "mean_absolute_difference_as_percent_of_the_mean_size": 4.6, "mean_absolute_difference_in_changes_between_members_as_percent_of_their_mean_size": 6.8}}}, {"quantity": "N 1s binding energy from the Fermi level, in eV", "methods_and_checks": ["Plane-wave PAW DFT in VASP 6.6.1, as the difference of total energies with and without a core hole, corrected on a surface for the hole's periodic images. Each functional takes the same structure, which r²SCAN+rVV10 in our DFT code relaxed, mostly from a learned potential's proposal. Each element's binding energies are tied to one measured line, so the functionals' agreement on their size shows little, and it's their changes between members that test them. The runs have a frozen core, and on our test molecules r²SCAN's 2p shifts of Al, Si, P and S were on average 6 to 7% larger than all-electron PySCF's, by up to 0.6 eV, and some metals' were off by as large a share or more. A small shift whose initial- and final-state parts nearly cancel can be off by a larger one. A member with unlike atoms of an element gives the sort that its note names. Unless the quantity names an element, that atom can be of another element from one member to the next, as the one that binds comes first. Outside metals each face has its own zero, its vacuum level, so a change of binding energy between faces includes that of their potentials, and spectra wouldn't show it as it stands. Members can differ in their site and coverage, and their own records have the known errors."], "members": [{"member": "bare Ru(0001)", "note": "1s of N in Co(CO)3(NO), bonded to O and Co, and to 2 Ru of the surface; its own record has a doubt; its sort is unchecked against measurements", "r²SCAN": 398.87, "RPBE": 398.95, "PBEsol": 399.19}, {"member": "Ru(0001), with a quarter layer of O in hcp hollows (2×2)", "note": "1s of N in Co(CO)3(NO), bonded to O and Co; its sort is unchecked against measurements", "r²SCAN": 400.37, "RPBE": 400.23, "PBEsol": 400.43}], "agreement": {"margin": 0.1, "all methods": {"on_each_member's_sign": {"agree": 2, "disagree": 0}, "on_each_pair's_order": {"agree": 1, "disagree": 0}}, "RPBE against r²SCAN": {"on_each_member's_sign": {"agree": 2, "disagree": 0}, "on_each_pair's_order": {"agree": 1, "disagree": 0}, "mean_difference": -0.03, "mean_absolute_difference_as_percent_of_the_mean_size": 0.0, "mean_absolute_difference_in_changes_between_members_as_percent_of_their_mean_size": 14.7}, "PBEsol against r²SCAN": {"on_each_member's_sign": {"agree": 2, "disagree": 0}, "on_each_pair's_order": {"agree": 1, "disagree": 0}, "mean_difference": 0.19, "mean_absolute_difference_as_percent_of_the_mean_size": 0.0, "mean_absolute_difference_in_changes_between_members_as_percent_of_their_mean_size": 17.3}}}, {"quantity": "shift from free Co(CO)3(NO)'s N bonded to O and Co, in eV", "methods_and_checks": ["Plane-wave PAW DFT in VASP 6.6.1, as the difference of total energies with and without a core hole, corrected on a surface for the hole's periodic images. Each functional takes the same structure, which r²SCAN+rVV10 in our DFT code relaxed, mostly from a learned potential's proposal. Each element's binding energies are tied to one measured line, so the functionals' agreement on their size shows little, and it's their changes between members that test them. The runs have a frozen core, and on our test molecules r²SCAN's 2p shifts of Al, Si, P and S were on average 6 to 7% larger than all-electron PySCF's, by up to 0.6 eV, and some metals' were off by as large a share or more. A small shift whose initial- and final-state parts nearly cancel can be off by a larger one. A member with unlike atoms of an element gives the sort that its note names. Unless the quantity names an element, that atom can be of another element from one member to the next, as the one that binds comes first. Outside metals each face has its own zero, its vacuum level, so a change of binding energy between faces includes that of their potentials, and spectra wouldn't show it as it stands. Members can differ in their site and coverage, and their own records have the known errors."], "members": [{"member": "bare Ru(0001)", "note": "1s of N in Co(CO)3(NO), bonded to O and Co, and to 2 Ru of the surface; counted from free Co(CO)3(NO)'s N bonded to O and Co; its own record has a doubt; its sort is unchecked against measurements", "r²SCAN": -4.6, "RPBE": -4.42, "PBEsol": -4.21}, {"member": "Ru(0001), with a quarter layer of O in hcp hollows (2×2)", "note": "1s of N in Co(CO)3(NO), bonded to O and Co; counted from free Co(CO)3(NO)'s N bonded to O and Co; its sort is unchecked against measurements", "r²SCAN": -2.93, "RPBE": -2.99, "PBEsol": -2.84}], "agreement": {"margin": 0.1, "all methods": {"on_each_member's_sign": {"agree": 2, "disagree": 0}, "on_each_pair's_order": {"agree": 1, "disagree": 0}}, "RPBE against r²SCAN": {"on_each_member's_sign": {"agree": 2, "disagree": 0}, "on_each_pair's_order": {"agree": 1, "disagree": 0}, "mean_difference": 0.06, "mean_absolute_difference_as_percent_of_the_mean_size": 3.2, "mean_absolute_difference_in_changes_between_members_as_percent_of_their_mean_size": 14.4}, "PBEsol against r²SCAN": {"on_each_member's_sign": {"agree": 2, "disagree": 0}, "on_each_pair's_order": {"agree": 1, "disagree": 0}, "mean_difference": 0.24, "mean_absolute_difference_as_percent_of_the_mean_size": 6.4, "mean_absolute_difference_in_changes_between_members_as_percent_of_their_mean_size": 18.0}}}, {"quantity": "C 1s binding energy from the Fermi level, in eV", "methods_and_checks": ["Plane-wave PAW DFT in VASP 6.6.1, as the difference of total energies with and without a core hole, corrected on a surface for the hole's periodic images. Each functional takes the same structure, which r²SCAN+rVV10 in our DFT code relaxed, mostly from a learned potential's proposal. Each element's binding energies are tied to one measured line, so the functionals' agreement on their size shows little, and it's their changes between members that test them. The runs have a frozen core, and on our test molecules r²SCAN's 2p shifts of Al, Si, P and S were on average 6 to 7% larger than all-electron PySCF's, by up to 0.6 eV, and some metals' were off by as large a share or more. A small shift whose initial- and final-state parts nearly cancel can be off by a larger one. A member with unlike atoms of an element gives the sort that its note names. Unless the quantity names an element, that atom can be of another element from one member to the next, as the one that binds comes first. Outside metals each face has its own zero, its vacuum level, so a change of binding energy between faces includes that of their potentials, and spectra wouldn't show it as it stands. Members can differ in their site and coverage, and their own records have the known errors."], "members": [{"member": "bare Ru(0001)", "note": "1s of C in Co(CO)3(NO), bonded to O and Co, and to 3 Ru of the surface; its own record has a doubt; its sort is unchecked against measurements", "r²SCAN": 285.45, "RPBE": 285.43, "PBEsol": 285.64}, {"member": "Ru(0001), with a quarter layer of O in hcp hollows (2×2)", "note": "1s of C in Co(CO)3(NO), bonded to O and Co, and to 3 Ru of the surface; its sort is unchecked against measurements", "r²SCAN": 285.41, "RPBE": 285.4, "PBEsol": 285.61}], "agreement": {"margin": 0.1, "all methods": {"on_each_member's_sign": {"agree": 2, "disagree": 0}, "on_each_pair's_order": {"agree": 0, "disagree": 0, "too_close_to_tell": 1}}, "RPBE against r²SCAN": {"on_each_member's_sign": {"agree": 2, "disagree": 0}, "on_each_pair's_order": {"agree": 0, "disagree": 0, "too_close_to_tell": 1}, "mean_difference": -0.015, "mean_absolute_difference_as_percent_of_the_mean_size": 0.0, "mean_absolute_difference_in_changes_between_members_as_percent_of_their_mean_size": null}, "PBEsol against r²SCAN": {"on_each_member's_sign": {"agree": 2, "disagree": 0}, "on_each_pair's_order": {"agree": 0, "disagree": 0, "too_close_to_tell": 1}, "mean_difference": 0.195, "mean_absolute_difference_as_percent_of_the_mean_size": 0.1, "mean_absolute_difference_in_changes_between_members_as_percent_of_their_mean_size": null}}}, {"quantity": "shift from free Co(CO)3(NO)'s C bonded to O and Co, in eV", "methods_and_checks": ["Plane-wave PAW DFT in VASP 6.6.1, as the difference of total energies with and without a core hole, corrected on a surface for the hole's periodic images. Each functional takes the same structure, which r²SCAN+rVV10 in our DFT code relaxed, mostly from a learned potential's proposal. Each element's binding energies are tied to one measured line, so the functionals' agreement on their size shows little, and it's their changes between members that test them. The runs have a frozen core, and on our test molecules r²SCAN's 2p shifts of Al, Si, P and S were on average 6 to 7% larger than all-electron PySCF's, by up to 0.6 eV, and some metals' were off by as large a share or more. A small shift whose initial- and final-state parts nearly cancel can be off by a larger one. A member with unlike atoms of an element gives the sort that its note names. Unless the quantity names an element, that atom can be of another element from one member to the next, as the one that binds comes first. Outside metals each face has its own zero, its vacuum level, so a change of binding energy between faces includes that of their potentials, and spectra wouldn't show it as it stands. Members can differ in their site and coverage, and their own records have the known errors."], "members": [{"member": "bare Ru(0001)", "note": "1s of C in Co(CO)3(NO), bonded to O and Co, and to 3 Ru of the surface; counted from free Co(CO)3(NO)'s C bonded to O and Co; its own record has a doubt; its sort is unchecked against measurements", "r²SCAN": -3.38, "RPBE": -3.22, "PBEsol": -3.04}, {"member": "Ru(0001), with a quarter layer of O in hcp hollows (2×2)", "note": "1s of C in Co(CO)3(NO), bonded to O and Co, and to 3 Ru of the surface; counted from free Co(CO)3(NO)'s C bonded to O and Co; its sort is unchecked against measurements", "r²SCAN": -3.25, "RPBE": -3.09, "PBEsol": -2.94}], "agreement": {"margin": 0.1, "all methods": {"on_each_member's_sign": {"agree": 2, "disagree": 0}, "on_each_pair's_order": {"agree": 0, "disagree": 0, "too_close_to_tell": 1}}, "RPBE against r²SCAN": {"on_each_member's_sign": {"agree": 2, "disagree": 0}, "on_each_pair's_order": {"agree": 1, "disagree": 0}, "mean_difference": 0.16, "mean_absolute_difference_as_percent_of_the_mean_size": 4.8, "mean_absolute_difference_in_changes_between_members_as_percent_of_their_mean_size": 0.0}, "PBEsol against r²SCAN": {"on_each_member's_sign": {"agree": 2, "disagree": 0}, "on_each_pair's_order": {"agree": 0, "disagree": 0, "too_close_to_tell": 1}, "mean_difference": 0.325, "mean_absolute_difference_as_percent_of_the_mean_size": 9.8, "mean_absolute_difference_in_changes_between_members_as_percent_of_their_mean_size": 23.1}}}, {"quantity": "shift from free Co(CO)3(NO)'s O bonded to C, in eV", "methods_and_checks": ["Plane-wave PAW DFT in VASP 6.6.1, as the difference of total energies with and without a core hole, corrected on a surface for the hole's periodic images. Each functional takes the same structure, which r²SCAN+rVV10 in our DFT code relaxed, mostly from a learned potential's proposal. Each element's binding energies are tied to one measured line, so the functionals' agreement on their size shows little, and it's their changes between members that test them. The runs have a frozen core, and on our test molecules r²SCAN's 2p shifts of Al, Si, P and S were on average 6 to 7% larger than all-electron PySCF's, by up to 0.6 eV, and some metals' were off by as large a share or more. A small shift whose initial- and final-state parts nearly cancel can be off by a larger one. A member with unlike atoms of an element gives the sort that its note names. Unless the quantity names an element, that atom can be of another element from one member to the next, as the one that binds comes first. Outside metals each face has its own zero, its vacuum level, so a change of binding energy between faces includes that of their potentials, and spectra wouldn't show it as it stands. Members can differ in their site and coverage, and their own records have the known errors."], "members": [{"member": "bare Ru(0001)", "note": "1s of O in Co(CO)3(NO), bonded to C, and to Ru of the surface; counted from free Co(CO)3(NO)'s O bonded to C; its own record has a doubt; its sort is unchecked against measurements", "r²SCAN": -4.02, "RPBE": -3.96, "PBEsol": -3.75}, {"member": "Ru(0001), with a quarter layer of O in hcp hollows (2×2)", "note": "1s of O in Co(CO)3(NO), bonded to C, and to Ru of the surface; counted from free Co(CO)3(NO)'s O bonded to C; its sort is unchecked against measurements", "r²SCAN": -3.91, "RPBE": -3.85, "PBEsol": -3.65}], "agreement": {"margin": 0.1, "all methods": {"on_each_member's_sign": {"agree": 2, "disagree": 0}, "on_each_pair's_order": {"agree": 0, "disagree": 0, "too_close_to_tell": 1}}, "RPBE against r²SCAN": {"on_each_member's_sign": {"agree": 2, "disagree": 0}, "on_each_pair's_order": {"agree": 1, "disagree": 0}, "mean_difference": 0.06, "mean_absolute_difference_as_percent_of_the_mean_size": 1.5, "mean_absolute_difference_in_changes_between_members_as_percent_of_their_mean_size": 0.0}, "PBEsol against r²SCAN": {"on_each_member's_sign": {"agree": 2, "disagree": 0}, "on_each_pair's_order": {"agree": 0, "disagree": 0, "too_close_to_tell": 1}, "mean_difference": 0.265, "mean_absolute_difference_as_percent_of_the_mean_size": 6.7, "mean_absolute_difference_in_changes_between_members_as_percent_of_their_mean_size": 9.1}}}, {"quantity": "shift from the substrate's own line, of a surface atom that the species has changed, in eV", "methods_and_checks": ["Plane-wave PAW DFT in VASP 6.6.1, as the difference of total energies with and without a core hole, corrected on a surface for the hole's periodic images. Each functional takes the same structure, which r²SCAN+rVV10 in our DFT code relaxed, mostly from a learned potential's proposal. Each element's binding energies are tied to one measured line, so the functionals' agreement on their size shows little, and it's their changes between members that test them. The runs have a frozen core, and on our test molecules r²SCAN's 2p shifts of Al, Si, P and S were on average 6 to 7% larger than all-electron PySCF's, by up to 0.6 eV, and some metals' were off by as large a share or more. A small shift whose initial- and final-state parts nearly cancel can be off by a larger one. A member with unlike atoms of an element gives the sort that its note names. Unless the quantity names an element, that atom can be of another element from one member to the next, as the one that binds comes first. Outside metals each face has its own zero, its vacuum level, so a change of binding energy between faces includes that of their potentials, and spectra wouldn't show it as it stands. Members can differ in their site and coverage, and their own records have the known errors."], "members": [{"member": "bare Ru(0001)", "note": "3d5/2 of surface Ru bonded to 9 Ru, and to N, Co and C of the species; its own record has a doubt; its sort is unchecked against measurements", "r²SCAN": -0.13, "RPBE": -0.11, "PBEsol": -0.1}, {"member": "Ru(0001), with a quarter layer of O in hcp hollows (2×2)", "note": "3d5/2 of surface Ru bonded to 9 Ru, and to C and O of the species; its sort is unchecked against measurements", "r²SCAN": -0.2, "RPBE": -0.19, "PBEsol": -0.17}], "agreement": {"margin": 0.1, "all methods": {"on_each_member's_sign": {"agree": 1, "disagree": 0, "too_close_to_tell": 1}, "on_each_pair's_order": {"agree": 0, "disagree": 0, "too_close_to_tell": 1}}, "RPBE against r²SCAN": {"on_each_member's_sign": {"agree": 2, "disagree": 0}, "on_each_pair's_order": {"agree": 0, "disagree": 0, "too_close_to_tell": 1}, "mean_difference": 0.015, "mean_absolute_difference_as_percent_of_the_mean_size": 9.1, "mean_absolute_difference_in_changes_between_members_as_percent_of_their_mean_size": null}, "PBEsol against r²SCAN": {"on_each_member's_sign": {"agree": 1, "disagree": 0, "too_close_to_tell": 1}, "on_each_pair's_order": {"agree": 0, "disagree": 0, "too_close_to_tell": 1}, "mean_difference": 0.03, "mean_absolute_difference_as_percent_of_the_mean_size": 18.2, "mean_absolute_difference_in_changes_between_members_as_percent_of_their_mean_size": null}}}]}